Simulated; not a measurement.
{"formula": "BaGa2Ge2O8", "space_group": "P2_1/c", "property": "electric field gradients and quadrupole couplings", "method": {"name": "r²SCAN", "program": "dft", "known_error": "In our tests on 74 crystals, 83 quadrupole couplings of various elements lay typically 10% from the measured ones, and within 25% four times in five, though small ones can be far off."}, "notes": ["The gradients are for atoms at rest. Vzz is the tensor's principal value of largest size. A coupling is the size of eQVzz/h, for the isotope's tabulated quadrupole moment Q (Stone, IAEA, INDC(NDS)-0833, 2021). A site's number counts its element's sites in the structure's order.", "The remaining notes are on the crystal's structure and ground state.", "The gap in r²SCAN is typically 20 to 30% too narrow, by our tests."], "values": {"sites": {"Ba": {"Vzz_1e21_V_per_m2": 8.18, "asymmetry": 0.57, "isotope": "137Ba", "quadrupole_coupling_size_MHz": 46.7, "highest_NQR_line_MHz": 24.6}, "Ga1": {"Vzz_1e21_V_per_m2": -2.0, "asymmetry": 0.61, "Vzz_axis": "at 16° to its shortest bond (to O)", "isotope": "69Ga", "quadrupole_coupling_size_MHz": 8.28, "highest_NQR_line_MHz": 4.39}, "Ga2": {"Vzz_1e21_V_per_m2": 3.05, "asymmetry": 0.52, "Vzz_axis": "at 87° to its shortest bond (to O)", "isotope": "69Ga", "quadrupole_coupling_size_MHz": 12.6, "highest_NQR_line_MHz": 6.58}, "Ge1": {"Vzz_1e21_V_per_m2": 2.56, "asymmetry": 0.45, "isotope": "73Ge", "quadrupole_coupling_size_MHz": 12.1, "highest_NQR_line_MHz": 1.99}, "Ge2": {"Vzz_1e21_V_per_m2": -1.95, "asymmetry": 0.21, "isotope": "73Ge", "quadrupole_coupling_size_MHz": 9.24, "highest_NQR_line_MHz": 1.53}, "O1": {"Vzz_1e21_V_per_m2": 9.65, "asymmetry": 0.72, "isotope": "17O", "quadrupole_coupling_size_MHz": 5.97, "highest_NQR_line_MHz": 1.65}, "O2": {"Vzz_1e21_V_per_m2": 9.01, "asymmetry": 0.7, "isotope": "17O", "quadrupole_coupling_size_MHz": 5.58, "highest_NQR_line_MHz": 1.55}, "O3": {"Vzz_1e21_V_per_m2": 10.1, "asymmetry": 0.65, "isotope": "17O", "quadrupole_coupling_size_MHz": 6.23, "highest_NQR_line_MHz": 1.74}, "O4": {"Vzz_1e21_V_per_m2": 9.19, "asymmetry": 0.52, "isotope": "17O", "quadrupole_coupling_size_MHz": 5.69, "highest_NQR_line_MHz": 1.63}, "O5": {"Vzz_1e21_V_per_m2": 10.7, "asymmetry": 0.5, "isotope": "17O", "quadrupole_coupling_size_MHz": 6.61, "highest_NQR_line_MHz": 1.9}, "O6": {"Vzz_1e21_V_per_m2": 10.0, "asymmetry": 0.71, "isotope": "17O", "quadrupole_coupling_size_MHz": 6.2, "highest_NQR_line_MHz": 1.72}, "O7": {"Vzz_1e21_V_per_m2": 9.23, "asymmetry": 0.69, "isotope": "17O", "quadrupole_coupling_size_MHz": 5.71, "highest_NQR_line_MHz": 1.59}, "O8": {"Vzz_1e21_V_per_m2": 9.4, "asymmetry": 0.79, "isotope": "17O", "quadrupole_coupling_size_MHz": 5.82, "highest_NQR_line_MHz": 1.59}}}, "structure": {"cell": {"a": 8.794, "b": 9.954, "c": 9.372, "beta": 90.32}, "sites": [["Ba", "4e", 0.2499, 0.0879, 0.1087], ["Ga", "4e", 0.0712, 0.6919, 0.0615], ["Ga", "4e", 0.4328, 0.0798, 0.7288], ["Ge", "4e", 0.0628, 0.0835, 0.7355], ["Ge", "4e", 0.4386, 0.6961, 0.065], ["O", "4e", 0.006, 0.0771, 0.3027], ["O", "4e", 0.0587, 0.6336, 0.6257], ["O", "4e", 0.0629, 0.1916, 0.5898], ["O", "4e", 0.2447, 0.0879, 0.8137], ["O", "4e", 0.2609, 0.6433, 0.0065], ["O", "4e", 0.4297, 0.1906, 0.5746], ["O", "4e", 0.4411, 0.6363, 0.624], ["O", "4e", 0.4928, 0.0896, 0.2992]], "relaxed_in": "r²SCAN", "starting_structure": "a measured one from the Crystallography Open Database"}, "ground_state": {"method": "r²SCAN", "program": "dft", "energy_above_hull_meV_per_atom": 0, "magnetic_order": "none"}, "notes_on_the_results": {"notes": ["By Löwdin's projections, Ga1's p orbital along the axis of Vzz holds 0.41 electrons, and the two across it 0.40 each on average; Ga2's p orbital along the axis of Vzz holds 0.40 electrons, and the two across it 0.42 each on average. These counts move charge from anions to cations, so they compare only between sites with like neighbours, and to about 0.03 electron. In our tests an imbalance of under 0.2 electron followed the gradient poorly.", "The remaining notes are on the crystal's structure and ground state.", "An estimate puts this formula's other structure higher. It rests on a stored DFT result in the DFT code's r²SCAN+rVV10, shifted by a fit to the scale of the DFT code's r²SCAN. Only the shift depends on a structure that a learned potential relaxed."]}, "run_times": {"this_property": ["r²SCAN single point with electric field gradients (52 atoms, 54 k-points): 33 s on 16 vCPUs (AMD EPYC).", "r²SCAN single point (52 atoms, 54 k-points): 50 s on 16 vCPUs (AMD EPYC).", "Together these used 22 vCPU-minutes."]}}